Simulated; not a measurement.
{"formula": "YCo", "space_group": "Pnma", "property": "orbital make-up of the electronic states", "method": {"name": "r²SCAN, with Löwdin's projections of the states", "program": "our DFT code", "known_error": "In our tests on 61 crystals, our DFT code and VASP agreed within 0.05 eV on a centre and 1 point on a share nine times in ten, but another choice of orbitals often changes a share by 10 to 60% of itself, and typically moves a centre by 0.1 eV, or by 0.3 for an early metal's d and 0.7 for a metal's p."}, "notes": ["Our DFT code projects the states on free atoms' orbitals, made orthogonal by Löwdin's method, and our own script averages over energy, so counts and shares are approximate.", "A shell's centre is the mean energy of the middle 80% of its filled states, over all its element's atoms, and its marks are the means around their 10% and 90% points. Its count includes its share of the bonds, so a formally empty shell has one too.", "Energies are from the Fermi level, and states are counted down to −12 eV, or −17 for Y 4d. A shell may have gaps between its marks, so its centre is a mean and needn't be a level. Weight in a distant band can pull a mark far out, and the centre too.", "Densities of states are of both spins, and are converged to about 5%, except beside narrow peaks and in dips. Those at the Fermi level are averaged over about 0.1 eV, so beside a steep edge they take in its tail.", "The rest of the states lies in shells that aren't named, such as most elements' outer s, or in no orbital, as between the atoms. Most metals' empty p shells aren't projected on, so their neighbours' counts and shares take in part of that weight.", "The d shell of Y is wide enough to take in part of the neighbours' states, so its weight in the filled states and at the Fermi level can be too high.", "The remaining notes are on the crystal's structure and ground state.", "r²SCAN puts the magnetic metals Cr, Fe and Co too low in energy beside many of their compounds, so one that has been made can seem unstable, most of all where that element is among its competing phases.", "r²SCAN can give a metal moments that are too large, or that the real one lacks, and can choose the wrong order."], "caution": "The crystal's structure or ground state is in some doubt; see the notes after the results.", "values": {"filled_shells": {"Y 4d": {"electrons_per_atom": 2.1, "centre_eV": -1.85, "lower_mark_eV": -3.6, "upper_mark_eV": -0.4}, "Co 3d": {"electrons_per_atom": 7.9, "centre_eV": -2.2, "lower_mark_eV": -3.7, "upper_mark_eV": -0.8}}, "states_at_the_fermi_level_per_eV_per_atom": 0.57, "mean_states_per_eV_per_atom_in_ranges_from_the_fermi_level": {"−1.5 to 0 eV": 1.04, "−0.3 to 0 eV": 0.49, "0 to 0.3 eV": 0.68, "0 to 1.5 eV": 1.19}, "shares_at_the_fermi_level_percent": {"Y 4d": 44, "Co 3d": 38, "the rest": 18}, "states_at_the_fermi_level_per_eV_per_atom_of_its_element": {"Y 4d": 0.5, "Co 3d": 0.43}}, "structure": {"cell": {"a": 7.655, "b": 3.9, "c": 5.627}, "sites": [["Y", "4c", 0.1791, 0.25, 0.1213], ["Co", "4c", 0.0246, 0.25, 0.5894]], "relaxed_in": "r²SCAN", "starting_structure": "a calculated one from the Alexandria database"}, "ground_state": {"method": "r²SCAN", "program": "our DFT code", "energy_above_hull_meV_per_atom": 24, "magnetic_order": "antiferromagnetic"}, "notes_on_the_results": {"notes": ["Within 1.5 eV of the Fermi level the density of states, per eV and atom and averaged over about 0.1 eV, is highest (1.59) at +0.80 eV. Within 1.5 eV of the Fermi level it is lowest (0.47) at −0.20 eV.", "The remaining notes are on the crystal's structure and ground state.", "The crystal lies 24 meV per atom above another structure of this formula, one from the Materials Project in space group R-3m.", "Another structure of this formula, one from the Materials Project in space group Cmcm, lies 7 meV per atom below the crystal.", "In its magnetic order, a distortion strains the crystal by up to 0.8% and shifts atoms by up to 0.02 Å, which is averaged out in the structure that is given."]}, "run_times": {"this_property": ["Our DFT code, r²SCAN single point with density of states (16 atoms, 144 k-points, 1,088-point k-mesh for the density of states, spin-polarised): 1.9 min on 16 vCPUs (AMD EPYC)."]}}